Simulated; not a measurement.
{"formula": "CaAgScF6", "space_group": "P4_2nm", "property": "elastic stiffness", "method": {"name": "r²SCAN, from the stresses under strains of about 1% with the atoms relaxed, at 0 K", "program": "dft", "known_error": "In our tests of r²SCAN on semiconductors and insulators without moments, the bulk modulus was typically 6% from the measured one (167 crystals), and the shear modulus 4%, mostly too high (57)."}, "notes": ["The constants are the independent ones, in Voigt's notation, with x along a and y in the plane of a and b.", "The first three moduli are a polycrystal's, as Hill's means of Reuss's and Voigt's bounds, and they give the sound speeds and the Debye temperature. The hydrostatic bulk modulus is a single crystal's, in the limit of zero pressure. The minimum conductivity is Cahill's estimate of what vibrations alone would carry in the same solid fully disordered, at high temperature, and isn't the crystal's.", "An elastically stable crystal can still have unstable vibrations.", "The remaining notes are on the crystal's structure and ground state.", "r²SCAN puts Cu's and Ag's filled d levels too high, so such a compound's gap is typically 1 to 2 eV too narrow, and can close."], "caution": "Some of these results are doubtful; see the notes after them.", "values": {"bulk_modulus_GPa": 66.8, "shear_modulus_GPa": 16.2, "young_modulus_GPa": 45.0, "poisson_ratio": 0.39, "elastically_stable": true, "elastic_constants_GPa": {"C11": 71.6, "C12": 60.7, "C13": 57.9, "C33": 119, "C44": 10.7, "C66": 54.7}, "density_g_per_cm3": 3.68, "hydrostatic_bulk_modulus_GPa": 65.2, "bulk_modulus_bounds_GPa": [65.2, 68.4], "shear_modulus_bounds_GPa": [11.5, 20.9], "universal_anisotropy_index": 4.2, "bulk_over_shear_modulus": 4.12, "young_moduli_along_x_y_z_GPa": [19.1, 19.1, 68.5], "linear_compressibilities_along_x_y_z_per_TPa": [6.76, 6.76, 1.82], "longitudinal_sound_speed_km_per_s": 4.9, "transverse_sound_speed_km_per_s": 2.1, "mean_sound_speed_km_per_s": 2.37, "debye_temperature_K": 284, "minimum_lattice_thermal_conductivity_W_per_m_K": 0.82}, "structure": {"cell": {"a": 5.17, "c": 10.36}, "sites": [["Ag", "2a", 0, 0, 0], ["Ca", "2a", 0, 0, 0.3291], ["Sc", "2a", 0, 0, 0.6652], ["F", "4c", 0.1759, 0.1759, 0.5127], ["F", "4c", 0.196, 0.196, 0.8029], ["F", "4c", 0.2245, 0.2245, 0.1786]], "relaxed_in": "r²SCAN", "starting_structure": "a calculated one from the Alexandria database"}, "ground_state": {"method": "r²SCAN", "program": "dft", "energy_above_hull_meV_per_atom": 41, "magnetic_order": "none"}, "notes_on_the_results": {"notes": ["The crystal is so anisotropic that its polycrystal's shear modulus, and what follows from that, is only a rough guide."]}, "run_times": {"this_property": ["r²SCAN relaxation in a fixed cell for the elastic constants, 4 runs (18 atoms, 64 k-points): from 19 s (5 steps) to 49 s (7 steps) on 16 vCPUs (Intel Xeon), summing to 2.3 min.", "r²SCAN relaxation in a fixed cell for the elastic constants (18 atoms, 64 k-points, 2 steps): 46 s on 4 vCPUs (Intel Xeon).", "Together these used 40 vCPU-minutes."]}}